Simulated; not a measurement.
{"formula": "TlHP2O7", "space_group": "P2_1/c", "property": "Seebeck coefficient against doping and temperature", "of": {"carriers": "electrons"}, "method": {"name": "Boltzmann equation at a constant relaxation time, on r²SCAN's bands with spin–orbit coupling", "program": "The DFT code and BoltzTraP2 26.3.1", "known_error": "In our only tests with gaps over 1 eV in r²SCAN, on three oxides and TiCoSb, whose gaps reach 2.2 eV, it fell short of all 14 measured coefficients, typically by a third. Our checks add no k-points between the lines that a note describes, so a value can occasionally be off by several times what they show, above all where many bands cross near an edge, as in a supercell."}, "notes": ["Each mass is that of one parabolic band with as many electrons and the same conductivity or Seebeck coefficient.", "The values without an axis are for grains of all orientations side by side. In so low a symmetry the axes are the conductivity's principal ones, which are found anew at each doping and temperature.", "While one sign of carrier conducts, the coefficient depends on how the relaxation time changes with energy, and not on its length. The second set of values has scattering in proportion to the density of states, which in doped crystals missed measurements by more, nearly always falling short, and sometimes had the wrong sign.", "The highest power factor is sought among the dopings of 10¹⁷ to 10²¹ per cm³ that give the coefficient the carriers' own sign, and leave the Fermi level within 0.5 eV of the gap.", "Doping only moves the Fermi level in the static crystal's bands, which is crude at 10²¹ per cm³. Phonon drag and polarons are left out, and whether the crystal can be so doped or so heated isn't calculated.", "The remaining notes are on the crystal's structure and ground state.", "The gap in r²SCAN is typically 20 to 30% too narrow, by our tests."], "structure": {"cell": {"a": 7.278, "b": 9.026, "c": 9.928, "beta": 119.35}, "sites": [["Tl", "4e", 0.0246, 0.2074, -0.0011], ["H", "4e", 0.444, 0.5558, 0.7892], ["P", "4e", 0.0606, 0.0067, 0.7358], ["P", "4e", 0.442, 0.6415, 0.2675], ["O", "4e", -0.0031, 0.5067, 0.3631], ["O", "4e", 0.0606, 0.1709, 0.7036], ["O", "4e", 0.0708, 0.0855, 0.4049], ["O", "4e", 0.2992, 0.5528, 0.3208], ["O", "4e", 0.3221, 0.7235, 0.6735], ["O", "4e", 0.3641, 0.1808, 0.0845], ["O", "4e", 0.4833, 0.5368, 0.1609]], "relaxed_in": "r²SCAN", "starting_structure": "a measured one from the Crystallography Open Database"}, "values": {"net_doping_per_cm3": [1e+18, 1e+19, 1e+20, 1e+21], "seebeck_coefficient_microvolt_per_K": {"300 K": [-418, -226, -76, null], "600 K": [-510, -314, -137, null], "900 K": [-564, -367, -182, -47]}, "seebeck_coefficient_with_scattering_by_density_of_states_microvolt_per_K": {"300 K": [-371, -183, -47, null], "600 K": [-458, -263, -92, null], "900 K": [-508, -311, -128, 2]}, "seebeck_coefficient_by_axis_microvolt_per_K": {"best conducting": {"300 K": [null, -226, -77, null], "600 K": [-510, -315, -139, null], "900 K": [-567, -370, -185, -62]}, "second": {"300 K": [-419, -227, -78, null], "600 K": [-511, -314, -138, null], "900 K": [-566, -369, -183, -45]}, "third": {"300 K": [-417, -225, -75, null], "600 K": [-507, -311, -133, null], "900 K": [-558, -360, -173, -19]}}, "conductivity_over_relaxation_time_1e18_per_ohm_m_s": {"300 K": [0.05, 0.49, 4.6, null], "600 K": [0.047, 0.47, 4.4, null], "900 K": [0.044, 0.44, 4.2, 28]}, "conductivity_over_relaxation_time_by_axis_1e18_per_ohm_m_s": {"best conducting": {"300 K": [null, 0.55, 5.2, null], "600 K": [0.053, 0.52, 5.0, null], "900 K": [0.05, 0.5, 4.8, 36]}, "second": {"300 K": [0.055, 0.55, 5.2, null], "600 K": [0.053, 0.52, 5.0, null], "900 K": [0.049, 0.49, 4.7, 34]}, "third": {"300 K": [0.038, 0.38, 3.5, null], "600 K": [0.035, 0.35, 3.3, null], "900 K": [0.032, 0.32, 3.0, 16]}}, "fermi_level_above_the_conduction_band_bottom_eV": {"300 K": [-0.06, 0.01, 0.13, null], "600 K": [-0.18, -0.05, 0.11, null], "900 K": [-0.32, -0.13, 0.08, 0.49]}, "conductivity_mass_in_electron_masses": {"300 K": [0.57, 0.57, 0.61, null], "600 K": [0.6, 0.61, 0.64, null], "900 K": [0.64, 0.65, 0.68, 0.99]}, "seebeck_mass_in_electron_masses": {"300 K": [0.56, 0.56, 0.57, null], "600 K": [0.57, 0.57, 0.58, null], "900 K": [0.58, 0.58, 0.59, 0.53]}, "highest_power_factor_over_relaxation_time_1e10_W_per_m_K2_s": {"300 K": 3.1, "600 K": 8.3, "900 K": 14}, "doping_at_that_power_factor_per_cm3": {"300 K": 4e+19, "600 K": 1e+20, "900 K": 2e+20}, "seebeck_coefficient_at_that_power_factor_microvolt_per_K": {"300 K": -132, "600 K": -137, "900 K": -144}, "gap_of_these_bands_eV": 2.68}, "ground_state": {"method": "r²SCAN", "program": "dft", "energy_above_hull_meV_per_atom": 0, "magnetic_order": "none"}, "notes_on_the_results": {"notes": ["The bands have a gap of 2.68 eV, against a gap of 2.68 eV without spin–orbit coupling.", "Within 0.3 eV of their bottom, the conduction bands have minima at Γ (one valley).", "The sums count the calculated bands' states within 1.2 eV of the band edges, with BoltzTraP2's limit on the Fermi function's argument (fd._FD_XMAX) set to 60. For the second set, our script finds the mean squared velocity at each energy in bins of 0.005 meV, on up to eight randomly shifted k-meshes.", "BoltzTraP2 interpolated the bands from 382 k-points that symmetry leaves distinct, and misses further points near the edges by about 1 meV. The crystal's lattice planes lie up to 9.0 Å apart, so each k-point near a band edge was put on a line of 12 across the zone, at right angles to those planes. As a check, the sums were repeated with lines of half as many, and with a Fourier series that is smoother from one line to the next, each time with other random shifts. That changes the given tables of Seebeck coefficients and conductivities by 5% or less, with a coefficient's size taken as at least 86 μV/K and at most 500. Any that it changes by over 5%, or doesn't give, is null, as is an axis's coefficient wherever its conductivity is. So is any mass or power factor that rests on one, or itself changes by over 10%, or whose best doping isn't settled.", "A Seebeck coefficient is also null where the Fermi level would lie over 0.5 eV beyond the gap, which wasn't calculated."]}, "run_times": {"this_property": ["r²SCAN+SOC single point with band energies, 3 runs (44 atoms, 20 k-points): from 24 s (bands at 35 k-points) to 2.8 min (bands at 100 k-points) on 16 vCPUs, summing to 4.5 min.", "r²SCAN+SOC single point with band energies, 2 runs (44 atoms, 20 k-points): 5.2 min (bands at 131 k-points) and 6.3 min (bands at 132 k-points) on 16 vCPUs (Intel Xeon).", "BoltzTraP2, band interpolation and Boltzmann transport, 3 runs (44 atoms, 23 bands): from 15 s to 28 s (both of those: 382 irreducible k-points) on 4 vCPUs (AMD EPYC), summing to 66 s.", "BoltzTraP2, band interpolation and search for valleys (44 atoms, 23 bands, 125 irreducible k-points): 3 s on 4 vCPUs (AMD EPYC).", "Together these used 4.3 vCPU-hours."]}}